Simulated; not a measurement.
{"property": "binding of a point defect to a dislocation", "host": "GaP", "host_structure": "zinc-blende", "dislocation": "30° Shockley partial", "burgers_vector": "1/6⟨112⟩, 2.23 Å long", "line": "⟨110⟩", "glide_plane": "{111}", "core": "Ga core", "form": "glide set, with its core atoms paired along the line", "defect": "Ni in place of Ga", "series": ["Substitutes for Ga, and its vacancy, at the 30° Shockley partial (Ga core) in GaP, by defect", "Ni in place of Ga at the dislocations of GaP, by dislocation"], "definition": "The defect's energy in the perfect crystal less that at its best place found at the core, each over the same cell without it, so that a positive value means attraction. The defect is defined by the atoms added and removed, and may take any shape. The main value has the Fermi level at the middle of each method's own gap, and on each side the charge that HSE06 makes stable there, among those found. The cores' own bands keep their filling.", "cell": "A periodic cell of 576 atoms, 15.4 Å long along the line, has two straight dislocations of opposite sign, joined by a ribbon of intrinsic stacking fault. Each lies 19 Å from the nearest other, and the cell was strained to cancel its mean stress, except along the line. The two cores are chemically unlike, and can carry opposite charges, which shifts each one's electrostatic potential. One dislocation takes the defect.", "method": "Plane-wave PAW DFT in our DFT code, at 0 K, with no vibrations or spin–orbit coupling. Every run has a cutoff of 330 eV (the middle of its fade, and below the program's default for many elements) and Gaussian smearing of 0.01 eV. r²SCAN relaxed the structures, at its own lattice. The values in HSE06 and a dielectric-dependent r²SCAN hybrid (10.7% exact exchange, which is 1/ε∞ in r²SCAN) are single points on those. Each supercell's energy follows our DFT code's search for lower electronic states, magnetic ones included. The reference is a perfect supercell of 576 atoms with the same length along the line. Forces are under 0.02 eV/Å, at the k-point (¼, ¼, ¼). Charged cells have Kumagai and Oba's correction, with r²SCAN's static permittivity (a mean of 11.4), and the two cells are aligned by the potential at the atoms farthest from the cores. A charge counts only where our own test finds its carriers bound to the defect, and not spread through the cell or along a core. A carrier that only a hybrid's own relaxation would trap is missed.", "search": "At the core the learned potential PET-OMat made 62 relaxations, from unlike sites and from random leaps. At each charge of the main search another learned potential relaxed 42 starts. DFT relaxed 35 structures: the lowest of those and some sites picked for their strain or bonding, and at other charges its own lowest and some with a bond opened, and some for their likeness to the crystal's best. The perfect crystal was searched likewise, with 5 in DFT. At the charge −1 HSE06 prefers a state at the core whose place or spin is like the crystal's, and which lies 0.08 eV above r²SCAN's best in r²SCAN, so every method takes that one.", "known_errors": "This kind of calculation missed its small check against measurements. In Si, r²SCAN binds neutral O 44% and neutral B 90% more strongly than measured, and neutral Au 53% more weakly, though measurements average over sites. A weaker check of sites, mostly against images of nitride alloys, passed with 9 of 10: in eight cases in GaN, AlN and diamond (four from one experiment) r²SCAN puts the solute on the observed side of the core, as its size alone would, and in GaN it picks the dislocation that gathers more Al, but not the one that gathers more Mg. Binding energies in other hosts, and the charge levels, are unchecked. In 15 repeats, a cell with 1.8 times the atoms changed r²SCAN's binding by 0.025 eV (3%) on average, and by up to 0.08 eV (20%) for a charged dopant in GaAs. In 5, a longer line changed it by 0.016 eV (1%) on average. In 29 random cases, two searches from different seeds, one twice as wide and neither with exchanges of atoms, gave main values within 0.05 eV in 25. For a vacancy and an interstitial in SiC they differed by 0.6 and 0.7 eV (19 and 66%). In 6 cases the energy at some charge differed by over 0.1 eV, so the other charges and the levels are less sure. On 67 bindings in 14 semiconductors, r²SCAN in VASP differed by 0.024 eV (2%) on average, and at most by 0.18 eV (43%), for Cu in InP. That leaves out five in which VASP ended in another spin state, and those in which it gave no value. In 58 tests of r²SCAN, PBEsol and RPBE on small cells, these settings gave forces within 0.5% of those at 600 eV with the default cores.", "charge": {"at_the_core": 0, "in_the_perfect_crystal": -1}, "binding_energy_eV": {"r²SCAN": 0.4, "HSE06": 0.43, "dielectric-dependent r²SCAN hybrid": 0.32}, "by_charge": {"+3": {"r²SCAN at the core": "3 P at 2.14–2.17 Å, 0.0 μB, but not stable while the clean core is neutral, so the core itself may hold these carriers", "r²SCAN in the perfect crystal": "not calculated"}, "+2": {"r²SCAN at the core": "3 P + 1 Ga at 2.17–2.57 Å, 1.0 μB", "r²SCAN in the perfect crystal": "not calculated"}, "+1": {"r²SCAN at the core": "3 P at 2.20–2.21 Å, 2.0 μB", "r²SCAN in the perfect crystal": "leaves holes in a band"}, "0": {"r²SCAN at the core": "3 P + 1 Ga at 2.16–2.57 Å, 1.0 μB", "r²SCAN in the perfect crystal": "4 P at 2.26 Å, 3.0 μB", "binding_eV": {"r²SCAN": 0.85, "HSE06": 1.17}}, "−1": {"r²SCAN at the core": "4 P at 2.28–2.33 Å, 2.0 μB", "r²SCAN in the perfect crystal": "4 P at 2.27 Å, 2.0 μB"}, "−2": {"r²SCAN at the core": "4 P at 2.24–2.30 Å, 1.0 μB", "r²SCAN in the perfect crystal": "4 P at 2.22–2.25 Å, 1.0 μB"}, "−3": {"r²SCAN at the core": "not calculated", "r²SCAN in the perfect crystal": "4 P at 2.17 Å, 0.0 μB"}}, "charge_levels": {"about": "Transitions between the charges that count, in eV above the perfect crystal's valence edge, so with no shallow, hydrogen-like ones. HSE06 has only the charges that r²SCAN makes stable, or nearly so, in or near its gap, at the core or in the crystal. The core's are given only within the window in which the clean core stays neutral, as judged by the clean array's bands and by opening a bond to trap two carriers.", "r²SCAN": {"crystal's_gap": 1.85, "in_the_perfect_crystal": {"0/−1": 0.47, "−1/−2": 1.31}, "window": [0.42, 1.47], "at_the_core": {"+2/0": 0.45, "0/−1": 1.21, "−1/−2": 1.4}, "binding_eV_with_the_Fermi_level_at_the_window's_ends": [0.92, 0.02]}, "HSE06": {"crystal's_gap": 2.23, "in_the_perfect_crystal": {"0/−1": 0.38, "−1/−2": 1.64}, "window": [0.71, 1.96], "at_the_core": {"+1/0": 0.84, "0/−1": 1.39, "−1/−2": 1.77}, "binding_eV_with_the_Fermi_level_at_the_window's_ends": [0.96, 0.02]}}, "by_place": {"about": "r²SCAN's binding at each unlike place that it relaxed, with the charge 0 there and in the perfect crystal.", "columns": ["x from the core's middle (Å)", "y", "the clean site's volume (% over the crystal's)", "nearest atoms", "binding (eV)"], "rows": [[0.2, 0.7, 1.9, "3 P + 1 Ga at 2.16–2.57 Å, with 1 μB, for 3 in the crystal", 0.85], [0.0, 0.7, 1.2, "3 P + 1 Ga at 2.16–2.57 Å, with 1 μB, for 3 in the crystal", 0.84], [-0.9, 3.7, -4.7, "4 P at 2.19–2.23 Å, with 1 μB, for 3 in the crystal", 0.31], [-1.0, 3.7, -1.6, "4 P at 2.22–2.26 Å", 0.19], [1.8, -2.6, 5.1, "4 P at 2.23–2.32 Å, with 1 μB, for 3 in the crystal", 0.12], [-9.5, -8.9, 0.2, "4 P at 2.26 Å", 0.0, "between the dislocations"]]}, "structures_in_r²SCAN": {"about": "Of the main states. Atoms are given in Å from the guest, with z along the line, and at the core y normal to {111}. The crystal's nearest neighbours are 2.36 Å apart. A Löwdin charge depends on its basis, and suits only a comparison of the two places.", "clean_core": {"period_ang": 7.71, "in_7.71_ang_of_line": {"rings_of_3_4_5_or_7_atoms": {"5": 3}, "atoms_without_their_four_usual_neighbours": {"Ga bonded to 1 Ga and 3 P": 2}}, "shortest_and_longest_bonds_ang": {"Ga–P": [2.32, 2.46], "Ga–Ga": [2.48, 2.48]}, "least_and_greatest_bond_angle_deg": [88, 128]}, "at_the_core": {"ang_from_the_core's_middle": 0.7, "side": "the extra half-plane's (compressed)", "clean_site's_Voronoi_volume_percent_over_the_crystal's": 1.9, "clean_site's_neighbours": {"Ga": 1, "P": 3}, "electron's_potential_energy_at_the_clean_site_over_the_far_atoms'_eV": 0.72, "nearest_atoms": "3 P + 1 Ga at 2.16–2.57 Å", "ang_off_its_site": 0.19, "host_atoms_that_moved_over_0.3_bonds": 0, "Lowdin_charge_e": 0.67, "moment_added_to_the_cell_muB": 1.0, "guest's_Hirshfeld_moment_muB": 0.71, "atoms": ["Ni 0.00 0.00 0.00", "P -2.00 -0.83 0.00", "P -0.06 2.19 -0.46", "P 1.78 -0.85 -1.05", "Ga -0.22 0.09 2.56", "Ga 3.01 -0.13 0.86", "P 1.88 -0.92 2.79", "Ga -1.19 3.13 1.37", "Ga -1.82 -3.20 0.17", "Ga -3.05 -0.10 -2.07", "Ga 2.08 3.06 -0.71", "Ga -3.34 -0.15 1.78", "Ga 1.64 -3.20 -1.35", "Ga -1.11 3.00 -2.39", "P -0.11 2.33 3.26", "P 3.20 2.24 1.17", "Ga 3.05 -0.12 -2.85"]}, "in_the_perfect_crystal": {"nearest_atoms": "4 P at 2.27 Å", "ang_off_its_site": 0.1, "host_atoms_that_moved_over_0.3_bonds": 0, "Lowdin_charge_e": 0.83, "moment_added_to_the_cell_muB": 2.0, "guest's_Hirshfeld_moment_muB": 1.23, "charge_correction_eV": 0.06, "atoms": ["Ni 0.00 0.00 0.00", "P 1.08 -0.78 1.83", "P -0.07 2.26 -0.14", "P -2.16 -0.71 -0.13", "P 0.98 -0.71 -1.92", "Ga -0.01 -0.01 3.75", "Ga -1.13 3.12 1.78", "Ga 3.28 -0.01 1.86", "Ga 2.12 3.12 -0.10", "Ga -3.33 0.01 1.78", "Ga 1.09 -3.11 1.87", "Ga -2.24 -3.06 -0.09", "Ga 3.23 0.00 -2.00", "Ga 1.06 -3.06 -2.00", "Ga -0.03 0.01 -3.91", "Ga -3.36 0.01 -2.00", "Ga -1.14 3.16 -2.00"]}}, "run_times": ["r²SCAN relaxation of the host alone in the dipole's cell, with a search for lower electronic states, in our DFT code (576 atoms): 46 s on one H200.", "a search of a defect's sites and shapes, with the learned potential PET-OMat, 2 runs (576 atoms): 99 to 116 s each on 16 vCPUs (Intel Xeon).", "r²SCAN relaxation of the defect in the dipole's cell, with a search for lower electronic states, in our DFT code, 35 runs (576 atoms): 81 to 165 s each on one H100.", "relaxations with a learned potential, and not DFT, 11 runs (576 atoms): 2 to 9 s each on one shared H100.", "r²SCAN relaxation of the host after the guest has left, in the dipole's cell, with a search for lower electronic states, in our DFT code, 3 runs (576 atoms): 58 to 72 s each on one H100.", "HSE06 single point of the defect in the dipole's cell, with a search for lower electronic states, in our DFT code, 7 runs (576 atoms): 229 to 1,324 s each on one H100.", "HSE06 single point of the host alone in the dipole's cell, with a search for lower electronic states, in our DFT code (576 atoms): 86 s on one H100.", "r²SCAN relaxation of carriers that the clean core traps, in the dipole's cell, with a search for lower electronic states, in our DFT code, 2 runs (576 atoms): 43 to 76 s each on one H100.", "HSE06 single point of carriers that the clean core traps, in the dipole's cell, with a search for lower electronic states, in our DFT code (576 atoms): 87 s on one H100.", "dielectric-dependent r²SCAN hybrid single point of the defect in the dipole's cell, with a search for lower electronic states, in our DFT code (576 atoms): 247 s on one H100.", "dielectric-dependent r²SCAN hybrid single point of the host alone in the dipole's cell, with a search for lower electronic states, in our DFT code (576 atoms): 116 s on one H200.", "r²SCAN relaxation of the host alone in the perfect supercell, with a search for lower electronic states, in our DFT code (576 atoms): 35 s on one H200.", "r²SCAN relaxation of the defect in the perfect supercell, with a search for lower electronic states, in our DFT code, 5 runs (576 atoms): 70 to 116 s each on one H100.", "HSE06 single point of the defect in the perfect supercell, with a search for lower electronic states, in our DFT code, 4 runs (576 atoms): 140 to 396 s each on one H100.", "HSE06 single point of the host alone in the perfect supercell, with a search for lower electronic states, in our DFT code (576 atoms): 79 s on one H200.", "dielectric-dependent r²SCAN hybrid single point of the defect in the perfect supercell, with a search for lower electronic states, in our DFT code (576 atoms): 262 s on one H100.", "dielectric-dependent r²SCAN hybrid single point of the host alone in the perfect supercell, with a search for lower electronic states, in our DFT code (576 atoms): 112 s on one H200."]}